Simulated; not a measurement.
{"series": "Core levels after a step on Ge(100)-(2×1), with one H on each dimer atom: HfL₄ binds at Ge–H and loses L as HL", "what_changes": "the ligand L", "about": "These values are gathered from the members' own records, and the series may have further members that aren't given here. A pair of members is compared in the methods that have both. The methods disagree on it if two put it in opposite orders, each by more than any stated margin, and it's otherwise too close to tell if one is within that margin. Signs are counted likewise. A percentage is null where the mean size is within the margin. Agreement between methods doesn't show that they're right.", "quantities": [{"quantity": "Hf 4f7/2 binding energy from the clean face's vacuum level, in eV", "methods_and_checks": ["Plane-wave PAW DFT in VASP 6.6.1, as the difference of total energies with and without a core hole, corrected on a surface for the hole's periodic images. Each functional takes the same structure, which r²SCAN+rVV10 in our DFT code relaxed, mostly from a learned potential's proposal. Each element's binding energies are tied to one measured line, so the functionals' agreement on their size shows little, and it's their changes between members that test them. The runs have a frozen core, and on our test molecules r²SCAN's 2p shifts of Al, Si, P and S were on average 6 to 7% larger than all-electron PySCF's, by up to 0.6 eV, and some metals' were off by as large a share or more. A small shift whose initial- and final-state parts nearly cancel can be off by a larger one. A member with unlike atoms of an element gives the sort that its note names. Unless the quantity names an element, that atom can be of another element from one member to the next, as the one that binds comes first. Outside metals each face has its own zero, its vacuum level, so a change of binding energy between faces includes that of their potentials, and spectra wouldn't show it as it stands. Members can differ in their site and coverage, and their own records have the known errors."], "members": [{"member": "NEtMe", "note": "4f7/2 of Hf in C9H24HfN3, bonded to 3 N, and to Ge of the surface; its sort is unchecked against measurements", "r²SCAN": 19.98, "HSE06": 19.91, "PBEsol": 19.7}, {"member": "NMe₂", "note": "4f7/2 of Hf in C6H18HfN3, bonded to 3 N, and to Ge of the surface; its own record has a doubt; its sort is unchecked against measurements. Its energy was slow to settle, probably as electrons drifted into a level that the hole pulls down, so every functional's value may include some or all of that transfer.", "HSE06": 19.97, "PBEsol": 19.77}]}, {"quantity": "N 1s binding energy from the clean face's vacuum level, in eV", "methods_and_checks": ["Plane-wave PAW DFT in VASP 6.6.1, as the difference of total energies with and without a core hole, corrected on a surface for the hole's periodic images. Each functional takes the same structure, which r²SCAN+rVV10 in our DFT code relaxed, mostly from a learned potential's proposal. Each element's binding energies are tied to one measured line, so the functionals' agreement on their size shows little, and it's their changes between members that test them. The runs have a frozen core, and on our test molecules r²SCAN's 2p shifts of Al, Si, P and S were on average 6 to 7% larger than all-electron PySCF's, by up to 0.6 eV, and some metals' were off by as large a share or more. A small shift whose initial- and final-state parts nearly cancel can be off by a larger one. A member with unlike atoms of an element gives the sort that its note names. Unless the quantity names an element, that atom can be of another element from one member to the next, as the one that binds comes first. Outside metals each face has its own zero, its vacuum level, so a change of binding energy between faces includes that of their potentials, and spectra wouldn't show it as it stands. Members can differ in their site and coverage, and their own records have the known errors."], "members": [{"member": "NEtMe", "note": "1s of N in C9H24HfN3, bonded to 2 C and Hf; its sort is unchecked against measurements", "r²SCAN": 402.63, "HSE06": 402.63, "PBEsol": 402.77}, {"member": "NMe₂", "note": "1s of N in C6H18HfN3, bonded to 2 C and Hf; its sort is unchecked against measurements", "r²SCAN": 402.94, "HSE06": 402.95, "PBEsol": 403.09}], "agreement": {"margin": 0.1, "all methods": {"on_each_member's_sign": {"agree": 2, "disagree": 0}, "on_each_pair's_order": {"agree": 1, "disagree": 0}}, "HSE06 against r²SCAN": {"on_each_member's_sign": {"agree": 2, "disagree": 0}, "on_each_pair's_order": {"agree": 1, "disagree": 0}, "mean_difference": 0.005, "mean_absolute_difference_as_percent_of_the_mean_size": 0.0, "mean_absolute_difference_in_changes_between_members_as_percent_of_their_mean_size": 3.2}, "PBEsol against r²SCAN": {"on_each_member's_sign": {"agree": 2, "disagree": 0}, "on_each_pair's_order": {"agree": 1, "disagree": 0}, "mean_difference": 0.145, "mean_absolute_difference_as_percent_of_the_mean_size": 0.0, "mean_absolute_difference_in_changes_between_members_as_percent_of_their_mean_size": 3.2}}}, {"quantity": "C 1s binding energy from the clean face's vacuum level, in eV", "methods_and_checks": ["Plane-wave PAW DFT in VASP 6.6.1, as the difference of total energies with and without a core hole, corrected on a surface for the hole's periodic images. Each functional takes the same structure, which r²SCAN+rVV10 in our DFT code relaxed, mostly from a learned potential's proposal. Each element's binding energies are tied to one measured line, so the functionals' agreement on their size shows little, and it's their changes between members that test them. The runs have a frozen core, and on our test molecules r²SCAN's 2p shifts of Al, Si, P and S were on average 6 to 7% larger than all-electron PySCF's, by up to 0.6 eV, and some metals' were off by as large a share or more. A small shift whose initial- and final-state parts nearly cancel can be off by a larger one. A member with unlike atoms of an element gives the sort that its note names. Unless the quantity names an element, that atom can be of another element from one member to the next, as the one that binds comes first. Outside metals each face has its own zero, its vacuum level, so a change of binding energy between faces includes that of their potentials, and spectra wouldn't show it as it stands. Members can differ in their site and coverage, and their own records have the known errors."], "members": [{"member": "NEtMe", "note": "1s of C in C9H24HfN3, bonded to 3 H and N; its sort is unchecked against measurements", "r²SCAN": 290.15, "HSE06": 290.16, "PBEsol": 290.07}, {"member": "NMe₂", "note": "1s of C in C6H18HfN3, bonded to 3 H and N; its sort is unchecked against measurements", "r²SCAN": 290.9, "HSE06": 290.89, "PBEsol": 290.84}], "agreement": {"margin": 0.1, "all methods": {"on_each_member's_sign": {"agree": 2, "disagree": 0}, "on_each_pair's_order": {"agree": 1, "disagree": 0}}, "HSE06 against r²SCAN": {"on_each_member's_sign": {"agree": 2, "disagree": 0}, "on_each_pair's_order": {"agree": 1, "disagree": 0}, "mean_difference": 0.0, "mean_absolute_difference_as_percent_of_the_mean_size": 0.0, "mean_absolute_difference_in_changes_between_members_as_percent_of_their_mean_size": 2.7}, "PBEsol against r²SCAN": {"on_each_member's_sign": {"agree": 2, "disagree": 0}, "on_each_pair's_order": {"agree": 1, "disagree": 0}, "mean_difference": -0.07, "mean_absolute_difference_as_percent_of_the_mean_size": 0.0, "mean_absolute_difference_in_changes_between_members_as_percent_of_their_mean_size": 2.7}}}, {"quantity": "shift from the substrate's own line, of a surface atom that the species has changed, in eV", "methods_and_checks": ["Plane-wave PAW DFT in VASP 6.6.1, as the difference of total energies with and without a core hole, corrected on a surface for the hole's periodic images. Each functional takes the same structure, which r²SCAN+rVV10 in our DFT code relaxed, mostly from a learned potential's proposal. Each element's binding energies are tied to one measured line, so the functionals' agreement on their size shows little, and it's their changes between members that test them. The runs have a frozen core, and on our test molecules r²SCAN's 2p shifts of Al, Si, P and S were on average 6 to 7% larger than all-electron PySCF's, by up to 0.6 eV, and some metals' were off by as large a share or more. A small shift whose initial- and final-state parts nearly cancel can be off by a larger one. A member with unlike atoms of an element gives the sort that its note names. Unless the quantity names an element, that atom can be of another element from one member to the next, as the one that binds comes first. Outside metals each face has its own zero, its vacuum level, so a change of binding energy between faces includes that of their potentials, and spectra wouldn't show it as it stands. Members can differ in their site and coverage, and their own records have the known errors."], "members": [{"member": "NEtMe", "note": "3d5/2 of surface Ge bonded to 3 Ge, and to Hf of the species; its sort is unchecked against measurements", "r²SCAN": -0.38, "HSE06": -0.34, "PBEsol": -0.35}, {"member": "NMe₂", "note": "3d5/2 of surface Ge bonded to 3 Ge, and to Hf of the species; its sort is unchecked against measurements", "r²SCAN": -0.38, "HSE06": -0.34, "PBEsol": -0.35}], "agreement": {"margin": 0.1, "all methods": {"on_each_member's_sign": {"agree": 2, "disagree": 0}, "on_each_pair's_order": {"agree": 0, "disagree": 0, "too_close_to_tell": 1}}, "HSE06 against r²SCAN": {"on_each_member's_sign": {"agree": 2, "disagree": 0}, "on_each_pair's_order": {"agree": 0, "disagree": 0, "too_close_to_tell": 1}, "mean_difference": 0.04, "mean_absolute_difference_as_percent_of_the_mean_size": 10.5, "mean_absolute_difference_in_changes_between_members_as_percent_of_their_mean_size": null}, "PBEsol against r²SCAN": {"on_each_member's_sign": {"agree": 2, "disagree": 0}, "on_each_pair's_order": {"agree": 0, "disagree": 0, "too_close_to_tell": 1}, "mean_difference": 0.03, "mean_absolute_difference_as_percent_of_the_mean_size": 7.9, "mean_absolute_difference_in_changes_between_members_as_percent_of_their_mean_size": null}}}]}